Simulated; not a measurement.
{"material": "amorphous Ti₀.₆Sr₀.₄O₁.₆ on Si", "family": "amorphous insulators on silicon, germanium and other cubic channels", "design": {"channel": "Si", "host": "Ti", "guest": "Sr", "share": 0.4, "nitrogen": 0}, "what": "one periodic stack of amorphous Ti₀.₆Sr₀.₄O₁.₆ and Si(001), with two interfaces", "formula": "Sr18Ti27O88Si88", "method": "A stack is periodic, with two abrupt interfaces on Si(001), and has no native oxide, interlayer, hydrogen or fixed charge. The insulator has just enough extra anions to take the electrons of the faces' cut bonds. The insulator was melted and quenched between the faces by the learned potential PET-MAD, with every mass set to 25 u, under restraints that keep the channel whole, its back bonds free of anions, the anions apart and the film unpolarised. Then r²SCAN relaxed it for up to about eight steps at one k-point, with the channel's inner planes held, and lined up the two sides by the potentials at their atoms. The insulator's edges are medians over 6 cells of the glass alone, which PET-MAD quenched and r²SCAN relaxed. They are from PBE0 with 1/ε∞ of exact exchange, in one snapshot of PET-MAD's zero-point and 300 K vibrations. The channel's edges are HSE06's at r²SCAN's lattice, with the valence edge raised as spin–orbit coupling raises r²SCAN's. The code is our DFT code, but for the channel's lattice and spin–orbit shift and the glass's ε∞, which are VASP's.", "check_against_measurements": {"summary": "This method failed its check, against internal photoemission from one group on 12 channels and photoemission from seven groups on silicon. Between channels, a change in the insulator's conduction edge over the channel's valence edge was 0.68 eV off (root mean square), where 0.5 was allowed and predicting no change gives 0.70. A change of insulator was 0.69 eV off for electrons, against 0.64, and 0.87 for holes, against 0.92. Without silica, both were about twice as far off as predicting no change. Against internal photoemission, the conduction edges of insulators other than silica lay 0.5 eV too low on silicon, on average, and 0.5 eV too high on germanium. Barriers for holes were 0.7 eV too high on average, and Al₂O₃'s and HfO₂'s on silicon 0.9 to 2.3 eV too high. Nine of the alloy channels weren't compared, SiGe among them. The channel's gap, which the barrier for electrons subtracts, is unchecked, as are the density, the permittivity and the bonds.", "properties": {}}, "caveats": ["The potential feels no long-range field, and it sets where the ions near the interface end up, and so the interface's dipole. Melting eight pairs again in r²SCAN moved their mean barriers by up to 0.7 eV, and the standard errors leave that out.", "A stack has a gap if r²SCAN gives it over 0.3 eV at its one k-point. The others are averaged in, and the mean is unsound if they are the majority.", "By our own rule, a cell is partly crystallised if its cations' strongest Bragg peak is over half a perfect crystal's. Glassy ones have 0.15 to 0.4 of it, and some lie between.", "The hybrid's gaps of these glasses can miss those of real films by about 2 eV either way. Silica's is 9.9 eV against a measured 8.9 (Afanas'ev and Stesmans, 2000)."], "against_photoemission": "This very pair wasn't compared. In the check's TiO₂ on Si, the barrier for holes is 1.13 eV above one group's measured value. This design may miss by another amount.", "this_stack": {"electron_barrier_ev": 0.846, "hole_barrier_ev": 3.656, "r2scan_gap_at_one_k_point_ev": 0.736}, "mean_of_all_stacks": {"electron_barrier_ev": 0.91, "hole_barrier_ev": 3.591, "percent_with_a_gap": 90.0}, "partly_crystallised": false, "strongest_bragg_peak_of_the_cations": 0.22, "mean_atom_of_the_channel_faces": {"bonds_to_insulator_anions": 2.0, "bonds_to_insulator_cations": 0.0, "bonds_along_the_face": 0.0, "share_with_under_four_bonds": 0.0}, "largest_force_left_ev_angstrom": 0.112, "quench_ps": 13.8, "structure_from_learned_potential": {"lattice_angstrom": [[10.88, 0.0, 0.0], [0.0, 10.88, 0.0], [0.0, 0.0, 32.545]], "sites_fractional": [["Si", 0.9628, 0.9905, 0.4219], ["Si", 0.2768, 0.2649, 0.4178], ["Si", 0.9774, 0.4668, 0.4201], ["Si", 0.2642, 0.7739, 0.4113], ["Si", 0.4862, 0.9709, 0.418], ["Si", 0.7566, 0.2698, 0.4226], ["Si", 0.4713, 0.4893, 0.4186], ["Si", 0.763, 0.7672, 0.4226], ["Si", 0.1232, 0.3661, 0.3777], ["Si", 0.3832, 0.1229, 0.3769], ["Si", 0.1141, 0.8881, 0.3782], ["Si", 0.3676, 0.6226, 0.3733], ["Si", 0.623, 0.3826, 0.3788], ["Si", 0.8632, 0.1292, 0.3775], ["Si", 0.6268, 0.8669, 0.3759], ["Si", 0.8758, 0.6241, 0.381], ["Si", 0.9968, 0.2451, 0.335], ["Si", 0.2489, 0.0033, 0.3354], ["Si", 0.9998, 0.7494, 0.3365], ["Si", 0.2424, 0.4954, 0.334], ["Si", 0.5052, 0.2516, 0.3353], ["Si", 0.7463, 0.9997, 0.3346], ["Si", 0.4995, 0.7464, 0.3337], ["Si", 0.7505, 0.5033, 0.3362], ["Si", 0.125, 0.125, 0.2925], ["Si", 0.375, 0.375, 0.2925], ["Si", 0.125, 0.625, 0.2925], ["Si", 0.375, 0.875, 0.2925], ["Si", 0.625, 0.125, 0.2925], ["Si", 0.875, 0.375, 0.2925], ["Si", 0.625, 0.625, 0.2925], ["Si", 0.875, 0.875, 0.2925], ["Si", 0.0, 0.0, 0.2507], ["Si", 0.25, 0.25, 0.2507], ["Si", 0.0, 0.5, 0.2507], ["Si", 0.25, 0.75, 0.2507], ["Si", 0.5, 0.0, 0.2507], ["Si", 0.75, 0.25, 0.2507], ["Si", 0.5, 0.5, 0.2507], ["Si", 0.75, 0.75, 0.2507], ["Si", 0.125, 0.375, 0.2089], ["Si", 0.375, 0.125, 0.2089], ["Si", 0.125, 0.875, 0.2089], ["Si", 0.375, 0.625, 0.2089], ["Si", 0.625, 0.375, 0.2089], ["Si", 0.875, 0.125, 0.2089], ["Si", 0.625, 0.875, 0.2089], ["Si", 0.875, 0.625, 0.2089], ["Si", 0.0, 0.25, 0.1671], ["Si", 0.25, 0.0, 0.1671], ["Si", 0.0, 0.75, 0.1671], ["Si", 0.25, 0.5, 0.1671], ["Si", 0.5, 0.25, 0.1671], ["Si", 0.75, 0.0, 0.1671], ["Si", 0.5, 0.75, 0.1671], ["Si", 0.75, 0.5, 0.1671], ["Si", 0.125, 0.125, 0.1254], ["Si", 0.375, 0.375, 0.1254], ["Si", 0.125, 0.625, 0.1254], ["Si", 0.375, 0.875, 0.1254], ["Si", 0.625, 0.125, 0.1254], ["Si", 0.875, 0.375, 0.1254], ["Si", 0.625, 0.625, 0.1254], ["Si", 0.875, 0.875, 0.1254], ["Si", 0.9983, 0.0044, 0.0826], ["Si", 0.2469, 0.2506, 0.0844], ["Si", 0.9995, 0.5036, 0.0825], ["Si", 0.2444, 0.7534, 0.0819], ["Si", 0.5075, 0.995, 0.0829], ["Si", 0.7465, 0.2513, 0.0829], ["Si", 0.4979, 0.5037, 0.0826], ["Si", 0.7512, 0.7465, 0.0812], ["Si", 0.1173, 0.3694, 0.0422], ["Si", 0.3858, 0.134, 0.0457], ["Si", 0.1236, 0.8868, 0.0383], ["Si", 0.3618, 0.6194, 0.0405], ["Si", 0.6304, 0.3845, 0.0405], ["Si", 0.8696, 0.1263, 0.0406], ["Si", 0.6231, 0.8634, 0.0373], ["Si", 0.882, 0.629, 0.037], ["Si", 0.9755, 0.2688, 0.9979], ["Si", 0.2852, 0.0001, 0.0023], ["Si", 0.9858, 0.7786, 0.9936], ["Si", 0.256, 0.4689, 0.9987], ["Si", 0.4815, 0.2789, 0.0023], ["Si", 0.7675, 0.9796, 0.9989], ["Si", 0.4614, 0.761, 0.9975], ["Si", 0.7734, 0.4839, 0.9958], ["O", 0.2619, 0.4916, 0.8555], ["Ti", 0.9303, 0.7262, 0.5674], ["O", 0.6001, 0.136, 0.6432], ["O", 0.8805, 0.8869, 0.9837], ["O", 0.0708, 0.1398, 0.583], ["O", 0.0364, 0.2184, 0.9565], ["O", 0.5557, 0.9121, 0.5539], ["O", 0.564, 0.9392, 0.7768], ["Ti", 0.9824, 0.7773, 0.7675], ["O", 0.2385, 0.2952, 0.5475], ["O", 0.7826, 0.5649, 0.858], ["O", 0.6922, 0.2161, 0.463], ["Ti", 0.6874, 0.9026, 0.744], ["O", 0.2503, 0.5641, 0.5245], ["Ti", 0.1564, 0.364, 0.6663], ["O", 0.7154, 0.0378, 0.9564], ["O", 0.5109, 0.4125, 0.6795], ["Ti", 0.0617, 0.9987, 0.6186], ["O", 0.5468, 0.348, 0.8317], ["Ti", 0.1821, 0.912, 0.699], ["Sr", 0.4599, 0.1935, 0.4945], ["O", 0.3756, 0.8662, 0.4269], ["O", 0.4128, 0.6534, 0.6914], ["Ti", 0.4161, 0.4923, 0.7122], ["O", 0.294, 0.3567, 0.7104], ["Ti", 0.7157, 0.0309, 0.6501], ["O", 0.3798, 0.3718, 0.4308], ["Sr", 0.6127, 0.6559, 0.905], ["Ti", 0.8908, 0.4811, 0.8293], ["Ti", 0.3979, 0.3893, 0.8599], ["O", 0.1627, 0.5316, 0.6696], ["Ti", 0.3926, 0.9355, 0.5777], ["Ti", 0.9057, 0.2226, 0.5934], ["O", 0.5773, 0.6595, 0.5511], ["O", 0.8847, 0.0134, 0.8873], ["Sr", 0.0671, 0.0153, 0.9288], ["O", 0.8434, 0.5734, 0.5682], ["O", 0.3163, 0.8391, 0.5446], ["O", 0.1315, 0.172, 0.7667], ["O", 0.8884, 0.542, 0.6648], ["O", 0.716, 0.5272, 0.9531], ["Ti", 0.9085, 0.4841, 0.6141], ["O", 0.7886, 0.8158, 0.5576], ["O", 0.5795, 0.2459, 0.7556], ["O", 0.5112, 0.5574, 0.4596], ["O", 0.5288, 0.5124, 0.7558], ["O", 0.4593, 0.7132, 0.9511], ["Sr", 0.7637, 0.0138, 0.5], ["O", 0.0254, 0.6352, 0.6097], ["O", 0.7113, 0.1476, 0.8653], ["Sr", 0.058, 0.2323, 0.4997], ["O", 0.745, 0.0223, 0.7073], ["O", 0.2794, 0.0064, 0.8173], ["Ti", 0.0439, 0.6524, 0.6685], ["Sr", 0.5788, 0.4368, 0.6095], ["O", 0.214, 0.715, 0.4544], ["O", 0.7047, 0.8483, 0.8881], ["Ti", 0.1326, 0.6242, 0.4917], ["O", 0.1956, 0.5004, 0.9552], ["O", 0.8859, 0.3325, 0.8591], ["O", 0.0464, 0.5025, 0.4639], ["Ti", 0.1957, 0.1551, 0.8165], ["O", 0.1667, 0.8637, 0.8838], ["Sr", 0.2556, 0.6826, 0.6005], ["O", 0.0014, 0.867, 0.5951], ["Sr", 0.3928, 0.7917, 0.7576], ["O", 0.7978, 0.354, 0.6065], ["O", 0.1386, 0.8543, 0.75], ["O", 0.9799, 0.0559, 0.4655], ["O", 0.3695, 0.372, 0.9906], ["O", 0.859, 0.8825, 0.4329], ["O", 0.0243, 0.7132, 0.5215], ["Sr", 0.4739, 0.7671, 0.4926], ["O", 0.9858, 0.6266, 0.7882], ["O", 0.041, 0.7503, 0.9489], ["O", 0.8691, 0.0865, 0.6257], ["Sr", 0.097, 0.3651, 0.9004], ["Ti", 0.1823, 0.3521, 0.7595], ["Sr", 0.5201, 0.1144, 0.8193], ["Ti", 0.1747, 0.8706, 0.8303], ["O", 0.0321, 0.5552, 0.8596], ["O", 0.4815, 0.4731, 0.8954], ["O", 0.6123, 0.7816, 0.7139], ["O", 0.3475, 0.243, 0.887], ["O", 0.9623, 0.7233, 0.7107], ["O", 0.0642, 0.3281, 0.7097], ["Ti", 0.6143, 0.3833, 0.7806], ["Ti", 0.1555, 0.5572, 0.8144], ["O", 0.0776, 0.1597, 0.8576], ["O", 0.5392, 0.996, 0.4636], ["O", 0.5127, 0.0377, 0.896], ["O", 0.0682, 0.4047, 0.7976], ["O", 0.2366, 0.7189, 0.8173], ["Ti", 0.6351, 0.7844, 0.5806], ["Ti", 0.4144, 0.1328, 0.9237], ["O", 0.865, 0.1961, 0.5427], ["O", 0.5207, 0.2214, 0.9571], ["O", 0.1589, 0.7809, 0.6631], ["O", 0.8138, 0.8141, 0.7669], ["Sr", 0.2496, 0.6755, 0.9163], ["O", 0.6609, 0.8788, 0.6357], ["Ti", 0.3427, 0.4319, 0.5483], ["O", 0.2495, 0.515, 0.7668], ["Sr", 0.6867, 0.5256, 0.5045], ["O", 0.8703, 0.3687, 0.4374], ["O", 0.7065, 0.725, 0.4655], ["O", 0.263, 0.2455, 0.6382], ["Sr", 0.9374, 0.1481, 0.7291], ["O", 0.8696, 0.1172, 0.7981], ["O", 0.2844, 0.0611, 0.9551], ["Sr", 0.4421, 0.1807, 0.6934], ["Ti", 0.5311, 0.753, 0.6618], ["O", 0.2991, 0.2854, 0.805], ["O", 0.8715, 0.3722, 0.9835], ["O", 0.2427, 0.2032, 0.4608], ["Sr", 0.918, 0.7608, 0.8785], ["O", 0.3869, 0.1068, 0.5636], ["O", 0.7784, 0.4386, 0.7819], ["O", 0.0304, 0.359, 0.6188], ["O", 0.4966, 0.3848, 0.5353], ["Sr", 0.7686, 0.602, 0.7257], ["Ti", 0.8875, 0.1524, 0.8484], ["Ti", 0.2476, 0.1719, 0.5889], ["O", 0.0673, 0.0218, 0.6764], ["O", 0.432, 0.8194, 0.6202], ["Sr", 0.6884, 0.3539, 0.9004], ["O", 0.6181, 0.6501, 0.6332], ["O", 0.3582, 0.4845, 0.5982], ["Ti", 0.7132, 0.0055, 0.9003], ["O", 0.3702, 0.88, 0.9963], ["O", 0.3362, 0.956, 0.7057], ["O", 0.2324, 0.9963, 0.6092], ["O", 0.0113, 0.865, 0.8179]]}, "structure_after_r2scan": {"lattice_angstrom": [[10.88, 0.0, 0.0], [0.0, 10.88, 0.0], [0.0, 0.0, 32.545]], "sites_fractional": [["Si", 0.9647, 0.9913, 0.4211], ["Si", 0.2787, 0.2657, 0.4178], ["Si", 0.9792, 0.4679, 0.4197], ["Si", 0.2673, 0.7748, 0.4117], ["Si", 0.4886, 0.9717, 0.4176], ["Si", 0.7588, 0.2709, 0.4221], ["Si", 0.4734, 0.4898, 0.4184], ["Si", 0.7646, 0.7687, 0.4217], ["Si", 0.1242, 0.3664, 0.3778], ["Si", 0.3837, 0.1239, 0.377], ["Si", 0.1163, 0.8877, 0.3787], ["Si", 0.3685, 0.6233, 0.3737], ["Si", 0.6242, 0.3835, 0.3788], ["Si", 0.8646, 0.1295, 0.3773], ["Si", 0.6274, 0.8674, 0.3754], ["Si", 0.8775, 0.6249, 0.3809], ["Si", 0.9975, 0.2459, 0.3348], ["Si", 0.25, 0.0033, 0.3354], ["Si", 0.0012, 0.7502, 0.3364], ["Si", 0.2434, 0.4962, 0.3341], ["Si", 0.5057, 0.2521, 0.3351], ["Si", 0.7471, 0.0, 0.3343], ["Si", 0.4995, 0.7467, 0.3335], ["Si", 0.7517, 0.5034, 0.3359], ["Si", 0.125, 0.125, 0.2925], ["Si", 0.375, 0.375, 0.2925], ["Si", 0.125, 0.625, 0.2925], ["Si", 0.375, 0.875, 0.2925], ["Si", 0.625, 0.125, 0.2925], ["Si", 0.875, 0.375, 0.2925], ["Si", 0.625, 0.625, 0.2925], ["Si", 0.875, 0.875, 0.2925], ["Si", 0.0, 0.0, 0.2507], ["Si", 0.25, 0.25, 0.2507], ["Si", 0.0, 0.5, 0.2507], ["Si", 0.25, 0.75, 0.2507], ["Si", 0.5, 0.0, 0.2507], ["Si", 0.75, 0.25, 0.2507], ["Si", 0.5, 0.5, 0.2507], ["Si", 0.75, 0.75, 0.2507], ["Si", 0.125, 0.375, 0.2089], ["Si", 0.375, 0.125, 0.2089], ["Si", 0.125, 0.875, 0.2089], ["Si", 0.375, 0.625, 0.2089], ["Si", 0.625, 0.375, 0.2089], ["Si", 0.875, 0.125, 0.2089], ["Si", 0.625, 0.875, 0.2089], ["Si", 0.875, 0.625, 0.2089], ["Si", 0.0, 0.25, 0.1671], ["Si", 0.25, 0.0, 0.1671], ["Si", 0.0, 0.75, 0.1671], ["Si", 0.25, 0.5, 0.1671], ["Si", 0.5, 0.25, 0.1671], ["Si", 0.75, 0.0, 0.1671], ["Si", 0.5, 0.75, 0.1671], ["Si", 0.75, 0.5, 0.1671], ["Si", 0.125, 0.125, 0.1254], ["Si", 0.375, 0.375, 0.1254], ["Si", 0.125, 0.625, 0.1254], ["Si", 0.375, 0.875, 0.1254], ["Si", 0.625, 0.125, 0.1254], ["Si", 0.875, 0.375, 0.1254], ["Si", 0.625, 0.625, 0.1254], ["Si", 0.875, 0.875, 0.1254], ["Si", 0.9993, 0.0033, 0.0829], ["Si", 0.2483, 0.2492, 0.0847], ["Si", 0.0007, 0.5024, 0.0827], ["Si", 0.2463, 0.7524, 0.0822], ["Si", 0.5081, 0.9943, 0.0832], ["Si", 0.7473, 0.2507, 0.0832], ["Si", 0.499, 0.5022, 0.0828], ["Si", 0.7521, 0.746, 0.0814], ["Si", 0.1194, 0.3681, 0.0427], ["Si", 0.3864, 0.1316, 0.0458], ["Si", 0.1259, 0.8863, 0.0387], ["Si", 0.3639, 0.6184, 0.041], ["Si", 0.6313, 0.3828, 0.0405], ["Si", 0.8707, 0.1252, 0.0412], ["Si", 0.6243, 0.864, 0.0376], ["Si", 0.8829, 0.6279, 0.0373], ["Si", 0.9786, 0.2658, 0.9991], ["Si", 0.2884, 0.9961, 0.0025], ["Si", 0.9878, 0.7778, 0.995], ["Si", 0.2583, 0.4673, 0.9997], ["Si", 0.4819, 0.2769, 0.003], ["Si", 0.7702, 0.979, 0.9999], ["Si", 0.466, 0.7587, 0.9988], ["Si", 0.7767, 0.481, 0.9966], ["O", 0.2647, 0.4834, 0.8573], ["Ti", 0.9394, 0.7225, 0.5685], ["O", 0.6098, 0.1258, 0.644], ["O", 0.8826, 0.8859, 0.9845], ["O", 0.0818, 0.1337, 0.5869], ["O", 0.0381, 0.215, 0.9571], ["O", 0.5669, 0.9074, 0.5539], ["O", 0.5743, 0.9314, 0.7793], ["Ti", 0.9955, 0.7744, 0.7671], ["O", 0.2433, 0.2905, 0.5496], ["O", 0.7875, 0.5601, 0.8575], ["O", 0.6969, 0.2195, 0.4637], ["Ti", 0.6982, 0.8976, 0.7461], ["O", 0.2517, 0.5594, 0.5258], ["Ti", 0.1719, 0.3623, 0.6673], ["O", 0.7223, 0.0371, 0.9563], ["O", 0.5272, 0.4056, 0.6768], ["Ti", 0.0759, 0.9916, 0.6211], ["O", 0.5524, 0.344, 0.831], ["Ti", 0.1971, 0.9057, 0.6999], ["Sr", 0.4636, 0.194, 0.4925], ["O", 0.3789, 0.8667, 0.4278], ["O", 0.4282, 0.6486, 0.6909], ["Ti", 0.4346, 0.4859, 0.7099], ["O", 0.3086, 0.3563, 0.7112], ["Ti", 0.7282, 0.0251, 0.6521], ["O", 0.3816, 0.3729, 0.4311], ["Sr", 0.6186, 0.6511, 0.9057], ["Ti", 0.8966, 0.474, 0.8302], ["Ti", 0.4038, 0.3838, 0.8604], ["O", 0.1752, 0.5305, 0.6712], ["Ti", 0.4064, 0.9328, 0.5776], ["Ti", 0.9185, 0.22, 0.5965], ["O", 0.5862, 0.653, 0.5516], ["O", 0.8907, 0.009, 0.887], ["Sr", 0.0668, 0.0097, 0.9316], ["O", 0.8552, 0.5673, 0.5698], ["O", 0.3274, 0.8367, 0.5454], ["O", 0.1401, 0.167, 0.7672], ["O", 0.9031, 0.5394, 0.6671], ["O", 0.7219, 0.5218, 0.9529], ["Ti", 0.92, 0.4804, 0.6159], ["O", 0.7966, 0.8078, 0.5588], ["O", 0.5879, 0.2396, 0.7555], ["O", 0.5145, 0.5559, 0.4601], ["O", 0.543, 0.5062, 0.7546], ["O", 0.4688, 0.7068, 0.9526], ["Sr", 0.7682, 0.0144, 0.4976], ["O", 0.037, 0.6326, 0.6108], ["O", 0.7167, 0.1427, 0.8653], ["Sr", 0.0618, 0.2316, 0.4988], ["O", 0.7537, 0.0173, 0.7094], ["O", 0.2879, 0.0035, 0.8188], ["Ti", 0.0554, 0.6502, 0.6689], ["Sr", 0.591, 0.4386, 0.606], ["O", 0.2201, 0.7146, 0.4556], ["O", 0.7123, 0.8434, 0.8887], ["Ti", 0.1376, 0.6222, 0.4919], ["O", 0.1966, 0.4996, 0.9561], ["O", 0.8902, 0.3275, 0.8606], ["O", 0.0482, 0.5038, 0.4641], ["Ti", 0.2013, 0.1508, 0.8174], ["O", 0.1713, 0.8613, 0.8852], ["Sr", 0.2666, 0.6809, 0.6001], ["O", 0.0088, 0.8637, 0.5967], ["Sr", 0.405, 0.7831, 0.7581], ["O", 0.8094, 0.3504, 0.6105], ["O", 0.1579, 0.8429, 0.7505], ["O", 0.9818, 0.0568, 0.4651], ["O", 0.3711, 0.3701, 0.99], ["O", 0.8601, 0.8841, 0.4329], ["O", 0.0324, 0.7128, 0.5224], ["Sr", 0.4832, 0.7667, 0.4916], ["O", 0.997, 0.6238, 0.787], ["O", 0.0431, 0.7514, 0.9497], ["O", 0.8809, 0.0859, 0.6301], ["Sr", 0.099, 0.3638, 0.9032], ["Ti", 0.195, 0.3489, 0.761], ["Sr", 0.5249, 0.1096, 0.8206], ["Ti", 0.1863, 0.8658, 0.8318], ["O", 0.0352, 0.5501, 0.8594], ["O", 0.4887, 0.4657, 0.8958], ["O", 0.6249, 0.7767, 0.7154], ["O", 0.3594, 0.2345, 0.8865], ["O", 0.9729, 0.7283, 0.7102], ["O", 0.079, 0.3237, 0.7098], ["Ti", 0.6236, 0.3768, 0.7806], ["Ti", 0.1642, 0.5531, 0.8159], ["O", 0.0826, 0.158, 0.8578], ["O", 0.5435, 0.9968, 0.4634], ["O", 0.5202, 0.0313, 0.8974], ["O", 0.0767, 0.4002, 0.7974], ["O", 0.2489, 0.7131, 0.8197], ["Ti", 0.6428, 0.778, 0.5812], ["Ti", 0.4201, 0.1261, 0.9249], ["O", 0.8777, 0.1942, 0.5459], ["O", 0.524, 0.2181, 0.9577], ["O", 0.172, 0.7795, 0.6626], ["O", 0.8246, 0.8093, 0.7686], ["Sr", 0.2551, 0.6808, 0.9219], ["O", 0.6748, 0.8737, 0.6369], ["Ti", 0.3462, 0.4277, 0.5487], ["O", 0.2603, 0.5098, 0.7698], ["Sr", 0.6952, 0.5254, 0.5011], ["O", 0.8716, 0.371, 0.4374], ["O", 0.709, 0.727, 0.4652], ["O", 0.2762, 0.2413, 0.6392], ["Sr", 0.947, 0.1467, 0.7293], ["O", 0.8768, 0.1128, 0.7983], ["O", 0.2848, 0.0582, 0.9552], ["Sr", 0.4533, 0.1754, 0.6933], ["Ti", 0.5463, 0.7496, 0.6621], ["O", 0.3066, 0.2804, 0.8054], ["O", 0.8753, 0.3695, 0.9841], ["O", 0.247, 0.2045, 0.4615], ["Sr", 0.9247, 0.7588, 0.878], ["O", 0.396, 0.1029, 0.5637], ["O", 0.7879, 0.4307, 0.782], ["O", 0.043, 0.3574, 0.6196], ["O", 0.4992, 0.3818, 0.5352], ["Sr", 0.7838, 0.5994, 0.7274], ["Ti", 0.8925, 0.1477, 0.8489], ["Ti", 0.2575, 0.1665, 0.59], ["O", 0.082, 0.0177, 0.6789], ["O", 0.4489, 0.8142, 0.6199], ["Sr", 0.6926, 0.347, 0.903], ["O", 0.6327, 0.6465, 0.6333], ["O", 0.3662, 0.4814, 0.5986], ["Ti", 0.7186, 0.0008, 0.9008], ["O", 0.3709, 0.8753, 0.9936], ["O", 0.3524, 0.949, 0.7063], ["O", 0.2455, 0.9902, 0.611], ["O", 0.025, 0.8622, 0.8175]]}, "definitions": "The barrier for holes is the channel's valence edge less the insulator's, and that for electrons is the insulator's conduction edge less the channel's. By our own rule, the glass's valence edge passes over one filled level for every 20 anions, which in oxides usually puts it 0.2 to 0.7 eV under the highest, and with nitrogen can put it further. Its conduction edge passes over up to as many empty levels that are spread over fewer than ten atoms.", "run_times": ["r²SCAN and HSE06 on the channel's crystal in our DFT code (8 atoms): 26 s on 16 vCPUs (Intel Xeon).", "melt, quench and vibrations of the glass with PET-MAD, 6 runs (104 atoms): 2,027 to 2,237 s each on 4 vCPUs (AMD EPYC).", "r²SCAN relaxation of the glass in our DFT code, 6 runs (104 atoms): 113 to 345 s each on 16 vCPUs (AMD EPYC).", "levels of the glass in our DFT code, once with HSE06 and twice with dielectric-dependent PBE0, 6 runs (104 atoms): 245 to 674 s each on 16 vCPUs (AMD EPYC, Intel Xeon).", "melt and quench of the insulator on the channel with PET-MAD, 10 runs (221 atoms): 773 to 1,249 s each on 16 vCPUs (AMD EPYC, Intel Xeon).", "r²SCAN relaxation of the stack in our DFT code, 10 runs (221 atoms): 210 to 404 s each on 16 vCPUs (AMD EPYC, Intel Xeon)."]}